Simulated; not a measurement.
{"formula": "Sr2GeO4", "space_group": "P2_1/c", "property": "point defect", "of": {"defect": "interstitial Sr"}, "method": {"name": "r²SCAN supercell at one k-point, searched from several starting structures in PBEsol, corrected for its size, and set against HSE06's band edges, with the energies of the states that are stable or nearly so from a larger supercell of 252 atoms", "program": "VASP 6.6.1, with our DFT code for the band edges and the permittivity, and pydefect 0.10.1 for the correction", "known_error": "This sort of defect wasn't checked systematically, but donors' levels deeper than 0.1 eV were 0.4 eV from measured ones on average, and anion vacancies' 0.6 eV; formation energies were 0.5 eV off for Schottky and Frenkel pairs, nearly all in halides, and a like calculation of neutral oxygen vacancies was 0.8 eV off; those tests had no larger supercell."}, "notes": ["Charges from +2 to 0 were calculated, in a supercell of 112 atoms whose images lie 12.3 Å apart. There, at one mean-value k-point, away from Γ, VASP relaxed 42 defect structures with PBEsol, and then, with r²SCAN, the best at each charge that the defect held. A relaxation stops, often at its first step in the second functional, once it is predicted to gain under 4 meV more in the first or 8 meV in the second, and that gain is counted. One that runs out of steps may have up to 50 meV left. The size correction (after Kumagai and Oba) uses a static permittivity of 11.3 to 13.6 by axis.", "Only its likeliest places were calculated, so a lower one may have been missed. Only the nearest neighbours are listed, so longer bonds may be left out. HSE06 often makes so wide a gap too narrow, by a few tenths of an eV or, in the widest, by over 2 eV, so levels may lie further from one edge or both than is given, and one just inside the true gap may be missed. The edges' error also passes into the formation energies of charged states, and of those with a shallow or localised carrier.", "The remaining notes are on the crystal's structure and ground state.", "The gap in r²SCAN is typically 20 to 30% too narrow, by our tests."], "caution": "Some of these results are doubtful; see the notes after them.", "values": {"host_band_gap_eV": 5.52, "stable_charges": [2, 0], "further_charges_may_be_stable": true, "transition_levels": [{"charges": "+2/0", "above_valence_band_eV": 3.98, "below_conduction_band_eV": 1.54}], "formation_energy_with_fermi_level_at_valence_band_top_eV": {"+2": -3.0, "+1": 1.66, "0": 4.95}, "formation_energy_with_fermi_level_in_mid_gap_eV": 2.51, "growth_for_these_energies": {"favours_the_defect": "most", "chemical_potentials_from_elements_at_0_K_eV": {"Sr": -2.29}, "in_equilibrium_with": ["elemental Ge", "solid SrO from the Materials Project"]}, "opposite_growth": {"chemical_potentials_from_elements_at_0_K_eV": {"Sr": -5.51}, "in_equilibrium_with": ["O₂ gas at 1000 K and 1 bar", "solid SrGeO₃ from the Materials Project"], "adds_to_formation_energy_eV": 3.22}}, "structure": {"cell": {"a": 5.843, "b": 7.218, "c": 11.095, "beta": 116.92}, "sites": [["Sr", "4e", 0.0193, 0.0028, 0.3002], ["Sr", "4e", 0.2994, 0.6535, 0.571], ["Ge", "4e", 0.347, 0.217, 0.5821], ["O", "4e", 0.1437, 0.1693, 0.1379], ["O", "4e", 0.2653, 0.1709, 0.9253], ["O", "4e", 0.2754, 0.5176, 0.061], ["O", "4e", 0.3268, 0.7472, 0.3081]], "relaxed_in": "r²SCAN", "starting_structure": "a calculated one from the Materials Project"}, "ground_state": {"method": "r²SCAN", "program": "our DFT code", "energy_above_hull_meV_per_atom": 0, "magnetic_order": "none"}, "notes_on_the_results": {"notes": ["Aligned by the mean electrostatic potential, HSE06's valence-band top lies 0.80 eV below r²SCAN's, and its conduction-band bottom 0.21 eV above r²SCAN's, whose gap is 4.51 eV with the supercell's settings. Unless it is said below, a deep level stays put while those edges move, so its depth changes by that edge's shift.", "With r²SCAN, VASP also relaxed the states that are stable or nearly so in a larger supercell, of 252 atoms whose images lie 15.6 Å apart, and corrected them likewise. That changed their energies by −0.07 eV at +2, −0.10 eV at +1 and −0.06 eV at 0. The results include those changes, while the structures and any other state's energy are the first cell's. Counting from the valence-band top, the first cell alone gave (+2/0) at 3.97 eV.", "The level (+2/0) takes more than one electron at once (negative U), and there the charge +1 lies 0.69 eV higher.", "At a charge of +2, it has 6 O at 2.30 to 2.56 Å. At a charge of 0, it has 5 O at 2.24 to 2.60 Å, and one O atom has moved 1.3 Å off its site.", "From its element at 0 K, whatever else that would form, it costs 2.29 eV less.", "No run was made at a negative charge, since the search stops where PBEsol shows no level of the defect's own for more electrons, so such a state isn't ruled out.", "O₂ is taken as no richer than at 1000 K and 1 bar, and all else is at 0 K. With the Fermi level less than 1.50 eV above the valence-band top its energy is below zero, so it would form until it had pushed the Fermi level back.", "Another form of this crystal is 1 meV per atom lower, so this one may be unstable to a distortion that this supercell can't hold."]}, "run_times": {"this_property": ["Our DFT code, r²SCAN single point (28 atoms, 24 k-points): 16 s on 4 vCPUs (AMD EPYC).", "Our DFT code, HSE06 single point with band energies (28 atoms, 18 k-points, bands at 7 k-points): 3.9 min on 16 vCPUs (AMD EPYC).", "Our DFT code, r²SCAN single point with band energies (28 atoms, 48 k-points, bands at 4 k-points): 10 s on 16 vCPUs (AMD EPYC).", "Our DFT code, r²SCAN DFPT Γ-point phonons, permittivity and Born charges with their ground state (28 atoms, 24 k-points, further k-points of its own for the field's response): 3.1 min on 4 vCPUs (Intel Xeon 6975P-C).", "pydefect, finite-size charge corrections, 27 runs: 2 to 4 s each on 4 vCPUs, summing to 69 s.", "Its runs, timed or not, include those on the perfect crystal, and any on an element, but not those behind its hull of competing phases."]}}